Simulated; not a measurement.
{"formula": "AgSbOS", "space_group": "P2_1", "property": "Bader charges", "method": {"name": "r²SCAN, with Bader's analysis of the density", "program": "our DFT code", "known_error": "In our tests on over 100 crystals, our DFT code's and VASP's mean charges of an element differed by 0.01 e in the median, and by about 0.3 e at most, in perchlorates, where our DFT code's match a calculation with all the electrons."}, "notes": ["Sites are numbered by element in the order of the structure's list, and are given only where an element's atoms differ by 0.05 e or more.", "A Bader charge is not an oxidation state: in a salt it's usually smaller, and in an alloy it also counts how the atoms share the space.", "Our own script averages the atoms' charges, and gives any maximum of the density on a bond between two like atoms of a non-metal or metalloid to those atoms.", "The values leave out spin–orbit coupling.", "The remaining notes are on the crystal's structure and ground state.", "r²SCAN puts Cu's and Ag's filled d levels too high, so such a compound's gap is typically 0.6 to 1.1 eV too narrow, and can close."], "caution": "The crystal's structure or ground state is in some doubt; see the notes after the results.", "values": {"mean_charges_e": {"Ag": 0.36, "Sb": 1.73, "O": -1.27, "S": -0.82}, "charges_of_unlike_sites_e": {"Ag1": 0.4, "Ag2": 0.32, "Sb1": 1.93, "Sb2": 1.54}, "mean_basin_volumes_Å3": {"Ag": 23.0, "Sb": 22.7, "O": 15.6, "S": 25.0}}, "structure": {"cell": {"a": 5.421, "b": 5.346, "c": 12.207, "beta": 102.36}, "sites": [["Ag", "2a", 0.0095, 0.0693, 0.1691], ["Ag", "2a", 0.3005, 0, -0.0082], ["Sb", "2a", -0.0771, 0.5734, 0.5668], ["Sb", "2a", 0.4124, 0.111, 0.7134], ["O", "2a", 0.1897, -0.1684, 0.5623], ["O", "2a", 0.2198, 0.3116, 0.5789], ["S", "2a", 0.057, 0.0563, 0.8062], ["S", "2a", 0.4997, 0.0298, 0.1831]], "relaxed_in": "r²SCAN", "starting_structure": "a calculated one from the Open Quantum Materials Database"}, "ground_state": {"method": "r²SCAN", "program": "our DFT code", "energy_above_hull_meV_per_atom": 93, "magnetic_order": "none"}, "notes_on_the_results": {"notes": ["The remaining notes are on the crystal's structure and ground state.", "The crystal's relaxation moved far from the starting structure."]}, "run_times": {"this_property": ["Our DFT code, r²SCAN single point with Bader charges (16 atoms, 120 k-points): 14 s on 16 vCPUs (AMD EPYC)."]}}